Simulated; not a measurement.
{"material": "Ni(111) on LaInO₃(100) (orthorhombic perovskite structure)", "family": "metal films on oxides and halides", "design": {"metal": "Ni(111)", "substrate": "LaInO3(100)"}, "interface": "Ni(111) on LaInO₃(100) (orthorhombic perovskite structure)", "metal_structure": "fcc", "model": "A clean film on a clean face, at 0 K. It is strained to a common cell with at least six of its atoms to a layer, and never to a smaller one or a multiple of that, even where the two lattices match, so it usually meets the face at many different sites. The work of adhesion is the work to part them, or twice the metal's surface energy if that is less. The contact angle follows from it by the Young–Dupré equation.", "method": "r²SCAN+rVV10 with PAW at 450 eV, in the DFT code. The learned potential PET-MAD searched for the face's reconstruction and the film's placing, and DFT relaxed the lowest that it found, with the ceramic's lower half held and the film's outer layers rigid. There is no dipole correction. Each material's crystal and surface energy, and an insulator's band edges, were calculated once beforehand, and aren't among this design's timed runs.", "check_against_measurements": {"summary": "The work of adhesion was compared with published wetting, mostly read at second hand (Harding 1970, Ogino 1973, Li 1992, Gladkikh 2015, and others). Nearly all is of liquid drops, whose works were divided by 0.78, the median ratio of the liquids' measured tensions to the calculated surface energies. On 46 pairs, changes were 0.73 J/m² off, against 0.84 for predicting none, but changes of substrate alone were no better than predicting none, and Fe, Co and Ni on silica came out about 1 J/m² too low. So the least change is supported only for a change of metal. A single contact angle, fitted to all pairs, does better, at 0.60. Pairs that reacted in the laboratory were left out, though some are allowed here, such as Ti on MgO. The angle was not scored, and the height and the barrier are unchecked. Three pairs that were found later, on Y₂O₃ and BaTiO₃, were missed by 0.4 to 0.6 J/m², and leave those figures nearly as they are. Only 16 of the listed crystals were compared, so the rest are unchecked, as are films of Sb, Bi and compounds.", "properties": {"work of adhesion": {"bar": "missed, with an error in a change of 0.73 J/m² where at most 0.45 was allowed, and 73% of signs right where 80% were needed", "least_change_taken_as_resolved": "0.8 J/m²"}}, "failed": {"a work of adhesion's change between two substrates": "an error in a change of 0.68 J/m², against a bar of 0.45 and 0.60 for predicting no change"}}, "known_limit": "The work to part is the strained film's, while the metal's surface energy is the unstrained one. The contact angle, the cap on the work of adhesion and any interface energy therefore mix the two, and may be biased where the strain changes the film's area by over 5%, as it does in this cell. The size of that bias wasn't calculated.", "warnings": ["The pair was screened for reactions by a potential with no spin, which can miss this metal's."], "work_of_adhesion_J_per_m2": 1.77, "work_to_part_J_per_m2": 1.77, "work_to_part_before_sides_relax_J_per_m2": 2.55, "work_to_part_by_PET_MAD_J_per_m2": 1.41, "contact_angle_degrees": 106, "metal_surface_energy_J_per_m2": 2.47, "ceramic_surface_energy_mean_of_both_faces_J_per_m2": 1.37, "first_layer_above_highest_ceramic_atom_angstrom": 1.69, "first_layer_to_nearest_ceramic_atom": {"Ni–O": {"least_angstrom": 1.86, "mean_angstrom": 2.64}, "Ni–La": {"least_angstrom": 2.94, "mean_angstrom": 3.56}, "Ni–In": {"least_angstrom": 2.73, "mean_angstrom": 3.33}}, "in_the_top_angstrom_of_a_cell_of_the_bare_face": "3 O, 1 La and 2 In", "area_angstrom2": 94.0, "film_principal_strains": [-0.032, -0.0669], "angle_as_laid_between_film_shortest_in_plane_bond_and_face_shortest_repeat_degrees": 0.0, "k_mesh": [3, 2, 1], "electron_barrier_with_HSE06_edges_eV": 1.64, "ceramic_HSE06_gap_on_its_mesh_eV": 4.39, "barrier_range_over_the_middle_atoms_eV": 0.36, "barrier_definition": "The bulk's HSE06 conduction edge, lined up on the electrostatic potential at the slab's middle atoms, less the slab's r²SCAN+rVV10 Fermi level. The range is the span of those atoms' line-ups. That span is between single sites of a thin, relaxed slab, and isn't the mean's error. In 173 test designs the innermost atoms alone moved the mean by at most about 0.25 eV.", "bulk_HSE06_and_r2SCAN_edges_seconds_on_16_CPUs": 162, "crystals": ["LaInO₃ is indexed in Pnma, with a = 5.934 Å, b = 8.219 Å, c = 5.718 Å, as DFT relaxed it. It started from the Crystallography Open Database's entry 2013696, which PET-MAD relaxed first."], "structure_relaxed_by_PET_MAD": {"cell_angstrom": [[-8.219, 0.0, 0.0], [0.0, -11.435, 0.0], [0.0, 0.0, 29.604]], "elements": ["O", "O", "O", "O", "La", "La", "O", "O", "In", "In", "In", "In", "O", "O", "La", "La", "O", "O", "O", "O", "O", "O", "O", "O", "La", "La", "O", "O", "In", "In", "In", "In", "O", "O", "La", "La", "O", "O", "O", "O", "O", "O", "O", "O", "La", "La", "O", "O", "In", "In", "In", "In", "O", "O", "La", "La", "O", "O", "O", "O", "O", "O", "O", "O", "La", "La", "O", "O", "In", "In", "In", "In", "O", "O", "La", "La", "O", "O", "O", "O", "Ni", "Ni", "Ni", "Ni", "Ni", "Ni", "Ni", "Ni", "Ni", "Ni", "Ni", "Ni", "Ni", "Ni", "Ni", "Ni", "Ni", "Ni", "Ni", "Ni", "Ni", "Ni", "Ni", "Ni", "Ni", "Ni", "Ni", "Ni", "Ni", "Ni", "Ni", "Ni", "Ni", "Ni", "Ni", "Ni", "Ni", "Ni", "Ni", "Ni", "Ni", "Ni", "Ni", "Ni", "Ni", "Ni", "Ni", "Ni", "Ni", "Ni", "Ni", "Ni", "Ni", "Ni", "Ni", "Ni", "Ni", "Ni", "Ni", "Ni", "Ni", "Ni", "Ni", "Ni", "Ni", "Ni", "Ni", "Ni", "Ni", "Ni", "Ni", "Ni", "Ni", "Ni", "Ni", "Ni", "Ni", "Ni", "Ni", "Ni"], "positions_angstrom": [[-4.254, -3.768, 5.5], [-4.254, -9.486, 5.5], [-8.079, -3.768, 5.5], [-8.079, -9.486, 5.5], [-2.056, -2.99, 6.146], [-2.056, -8.707, 6.146], [-6.166, -0.647, 6.036], [-6.166, -6.365, 6.036], [-8.105, -5.63, 6.436], [-8.105, -11.347, 6.436], [-4.227, -5.63, 6.436], [-4.227, -11.347, 6.436], [-2.057, -5.319, 6.503], [-2.057, -11.037, 6.503], [-6.167, -2.917, 6.546], [-6.167, -8.635, 6.546], [-3.632, -1.688, 7.494], [-3.632, -7.406, 7.494], [-0.48, -1.688, 7.493], [-0.48, -7.405, 7.493], [-4.57, -4.656, 8.282], [-4.57, -10.374, 8.282], [-7.757, -4.654, 8.28], [-7.757, -10.372, 8.28], [-2.056, -0.124, 8.975], [-2.056, -5.841, 8.975], [-6.165, -2.184, 9.017], [-6.165, -7.902, 9.017], [-8.184, -2.834, 9.302], [-8.184, -8.552, 9.302], [-4.146, -2.834, 9.303], [-4.146, -8.552, 9.303], [-2.055, -3.458, 9.425], [-2.055, -9.176, 9.425], [-6.165, -5.626, 9.75], [-6.165, -11.344, 9.75], [-3.622, -1.119, 10.513], [-3.622, -6.837, 10.513], [-0.487, -1.119, 10.513], [-0.487, -6.837, 10.513], [-4.581, -3.957, 11.13], [-4.572, -9.672, 11.132], [-7.746, -3.955, 11.131], [-7.759, -9.669, 11.133], [-2.055, -2.752, 11.971], [-2.054, -8.428, 11.964], [-6.166, -0.568, 12.182], [-6.164, -6.298, 12.184], [-0.025, -5.691, 12.31], [-0.04, -11.415, 12.308], [-4.084, -5.692, 12.309], [-4.073, -11.417, 12.308], [-2.054, -5.068, 12.558], [-2.056, -10.716, 12.566], [-6.16, -2.941, 12.644], [-6.162, -8.68, 12.635], [-3.589, -1.725, 13.488], [-3.612, -7.419, 13.557], [-0.53, -1.722, 13.491], [-0.501, -7.421, 13.554], [-4.522, -4.49, 14.068], [-4.546, -10.198, 14.061], [-7.794, -4.49, 14.066], [-7.782, -10.196, 14.062], [-2.057, 0.09, 14.953], [-2.053, -5.894, 14.931], [-6.165, -2.331, 14.955], [-6.163, -7.981, 14.928], [-0.03, -2.834, 15.381], [0.071, -8.57, 15.44], [-4.083, -2.832, 15.389], [-4.183, -8.576, 15.443], [-2.059, -3.586, 15.664], [-2.06, -8.883, 15.678], [-6.155, -5.688, 15.322], [-6.167, -0.033, 15.351], [-3.908, -0.783, 16.061], [-3.975, -6.425, 16.323], [-0.208, -0.784, 16.056], [-0.103, -6.407, 16.288], [-12.369, -9.767, 17.9], [-8.214, -9.77, 17.901], [-6.183, -10.896, 18.113], [-12.332, -12.058, 17.87], [-10.292, -10.898, 18.122], [-8.243, -12.057, 17.865], [-6.173, -13.205, 18.082], [-12.344, -14.359, 18.049], [-10.284, -13.197, 18.127], [-8.212, -14.343, 18.032], [-6.188, -15.471, 17.96], [-12.348, -16.61, 17.773], [-10.283, -15.415, 17.558], [-8.242, -16.609, 17.757], [-6.177, -17.757, 18.196], [-12.347, -7.462, 17.936], [-10.281, -17.733, 18.15], [-8.25, -7.455, 17.918], [-6.196, -8.622, 17.912], [-10.291, -8.663, 17.64], [-13.092, -8.622, 19.975], [-9.001, -8.633, 19.937], [-6.929, -9.761, 20.066], [-13.067, -10.915, 20.046], [-11.038, -9.756, 20.034], [-8.96, -10.916, 20.05], [-6.928, -12.062, 20.057], [-13.077, -13.201, 20.066], [-11.035, -12.057, 20.084], [-8.966, -13.21, 20.081], [-6.925, -14.356, 20.09], [-13.099, -15.51, 20.006], [-11.028, -14.359, 20.07], [-9.014, -15.514, 19.917], [-6.955, -16.62, 20.062], [-13.074, -17.779, 20.1], [-11.054, -16.619, 20.025], [-8.974, -17.781, 20.082], [-6.939, -7.5, 20.07], [-11.033, -7.496, 20.039], [-5.594, -7.489, 22.103], [-9.704, -7.489, 22.103], [-7.649, -8.632, 22.103], [-5.594, -9.776, 22.103], [-11.759, -8.632, 22.103], [-9.704, -9.776, 22.103], [-7.649, -10.919, 22.103], [-5.594, -12.063, 22.103], [-11.759, -10.919, 22.103], [-9.704, -12.063, 22.103], [-7.649, -13.206, 22.103], [-5.594, -14.35, 22.103], [-11.759, -13.206, 22.103], [-9.704, -14.35, 22.103], [-7.649, -15.493, 22.103], [-5.594, -16.637, 22.103], [-11.759, -15.493, 22.103], [-9.704, -16.637, 22.103], [-7.649, -17.78, 22.103], [-11.759, -17.78, 22.103], [-12.444, -9.776, 24.104], [-8.334, -9.776, 24.104], [-6.279, -10.919, 24.104], [-12.444, -12.063, 24.104], [-10.389, -10.919, 24.104], [-8.334, -12.063, 24.104], [-6.279, -13.206, 24.104], [-12.444, -14.35, 24.104], [-10.389, -13.206, 24.104], [-8.334, -14.35, 24.104], [-6.279, -15.493, 24.104], [-12.444, -16.637, 24.104], [-10.389, -15.493, 24.104], [-8.334, -16.637, 24.104], [-6.279, -17.78, 24.104], [-12.444, -7.489, 24.104], [-10.389, -17.78, 24.104], [-8.334, -7.489, 24.104], [-6.279, -8.632, 24.104], [-10.389, -8.632, 24.104]]}, "structure_relaxed_by_DFT": {"cell_angstrom": [[-8.219, 0.0, 0.0], [0.0, -11.435, 0.0], [0.0, 0.0, 29.604]], "elements": ["O", "O", "O", "O", "La", "La", "O", "O", "In", "In", "In", "In", "O", "O", "La", "La", "O", "O", "O", "O", "O", "O", "O", "O", "La", "La", "O", "O", "In", "In", "In", "In", "O", "O", "La", "La", "O", "O", "O", "O", "O", "O", "O", "O", "La", "La", "O", "O", "In", "In", "In", "In", "O", "O", "La", "La", "O", "O", "O", "O", "O", "O", "O", "O", "La", "La", "O", "O", "In", "In", "In", "In", "O", "O", "La", "La", "O", "O", "O", "O", "Ni", "Ni", "Ni", "Ni", "Ni", "Ni", "Ni", "Ni", "Ni", "Ni", "Ni", "Ni", "Ni", "Ni", "Ni", "Ni", "Ni", "Ni", "Ni", "Ni", "Ni", "Ni", "Ni", "Ni", "Ni", "Ni", "Ni", "Ni", "Ni", "Ni", "Ni", "Ni", "Ni", "Ni", "Ni", "Ni", "Ni", "Ni", "Ni", "Ni", "Ni", "Ni", "Ni", "Ni", "Ni", "Ni", "Ni", "Ni", "Ni", "Ni", "Ni", "Ni", "Ni", "Ni", "Ni", "Ni", "Ni", "Ni", "Ni", "Ni", "Ni", "Ni", "Ni", "Ni", "Ni", "Ni", "Ni", "Ni", "Ni", "Ni", "Ni", "Ni", "Ni", "Ni", "Ni", "Ni", "Ni", "Ni", "Ni", "Ni"], "positions_angstrom": [[-4.254, -3.768, 5.5], [-4.254, -9.486, 5.5], [-8.079, -3.768, 5.5], [-8.079, -9.486, 5.5], [-2.056, -2.99, 6.146], [-2.056, -8.707, 6.146], [-6.166, -0.647, 6.036], [-6.166, -6.365, 6.036], [-8.105, -5.63, 6.436], [-8.105, -11.347, 6.436], [-4.227, -5.63, 6.436], [-4.227, -11.347, 6.436], [-2.057, -5.319, 6.503], [-2.057, -11.037, 6.503], [-6.167, -2.917, 6.546], [-6.167, -8.635, 6.546], [-3.632, -1.688, 7.494], [-3.632, -7.406, 7.494], [-0.48, -1.688, 7.493], [-0.48, -7.405, 7.493], [-4.57, -4.656, 8.282], [-4.57, -10.374, 8.282], [-7.757, -4.654, 8.28], [-7.757, -10.372, 8.28], [-2.056, -0.124, 8.975], [-2.056, -5.841, 8.975], [-6.165, -2.184, 9.017], [-6.165, -7.902, 9.017], [-8.184, -2.834, 9.302], [-8.184, -8.552, 9.302], [-4.146, -2.834, 9.303], [-4.146, -8.552, 9.303], [-2.055, -3.458, 9.425], [-2.055, -9.176, 9.425], [-6.165, -5.626, 9.75], [-6.165, -11.344, 9.75], [-3.622, -1.119, 10.513], [-3.622, -6.837, 10.513], [-0.487, -1.119, 10.513], [-0.487, -6.837, 10.513], [-4.584, -3.959, 11.121], [-4.574, -9.676, 11.129], [-7.749, -3.962, 11.12], [-7.759, -9.677, 11.128], [-2.059, -2.756, 11.963], [-2.059, -8.438, 11.961], [-6.167, -0.563, 12.206], [-6.167, -6.294, 12.165], [-0.031, -5.698, 12.296], [-0.046, -11.415, 12.305], [-4.086, -5.698, 12.297], [-4.072, -11.415, 12.305], [-2.059, -5.068, 12.54], [-2.059, -10.72, 12.568], [-6.17, -2.942, 12.617], [-6.168, -8.663, 12.618], [-3.606, -1.727, 13.472], [-3.628, -7.428, 13.527], [-0.509, -1.733, 13.464], [-0.494, -7.431, 13.522], [-4.54, -4.5, 14.042], [-4.559, -10.199, 14.065], [-7.799, -4.502, 14.041], [-7.779, -10.198, 14.062], [-2.07, 0.077, 14.946], [-2.062, -5.92, 14.886], [-6.173, -2.396, 14.962], [-6.171, -7.962, 14.915], [-0.06, -2.85, 15.36], [0.068, -8.577, 15.44], [-4.071, -2.848, 15.368], [-4.196, -8.576, 15.448], [-2.067, -3.599, 15.612], [-2.064, -8.879, 15.602], [-6.169, -5.669, 15.284], [-6.172, -0.081, 15.269], [-3.917, -0.811, 16.042], [-3.973, -6.427, 16.286], [-0.219, -0.812, 16.027], [-0.142, -6.426, 16.262], [-12.377, -9.755, 17.984], [-8.234, -9.755, 17.987], [-6.2, -10.896, 18.141], [-12.342, -12.057, 17.888], [-10.307, -10.887, 18.167], [-8.264, -12.055, 17.869], [-6.195, -13.198, 18.122], [-12.364, -14.36, 18.098], [-10.304, -13.195, 18.166], [-8.233, -14.35, 18.088], [-6.198, -15.47, 18.052], [-12.366, -16.606, 17.79], [-10.3, -15.417, 17.578], [-8.256, -16.605, 17.771], [-6.2, -17.761, 18.211], [-12.361, -7.456, 17.953], [-10.302, -17.737, 18.162], [-8.261, -7.45, 17.931], [-6.202, -8.624, 17.998], [-10.304, -8.653, 17.618], [-13.085, -8.615, 20.035], [-8.988, -8.62, 19.965], [-6.925, -9.758, 20.126], [-13.068, -10.909, 20.082], [-11.034, -9.748, 20.082], [-8.958, -10.906, 20.085], [-6.923, -12.054, 20.084], [-13.074, -13.194, 20.097], [-11.027, -12.048, 20.123], [-8.963, -13.201, 20.104], [-6.919, -14.342, 20.142], [-13.082, -15.5, 20.068], [-11.024, -14.349, 20.102], [-8.991, -15.501, 19.981], [-6.938, -16.62, 20.102], [-13.073, -17.77, 20.119], [-11.035, -16.616, 20.051], [-8.974, -17.771, 20.108], [-6.93, -7.487, 20.106], [-11.025, -7.485, 20.067], [-5.572, -7.478, 22.152], [-9.682, -7.478, 22.152], [-7.627, -8.622, 22.152], [-5.572, -9.765, 22.152], [-11.737, -8.622, 22.152], [-9.682, -9.765, 22.152], [-7.627, -10.908, 22.152], [-5.572, -12.052, 22.152], [-11.737, -10.908, 22.152], [-9.682, -12.052, 22.152], [-7.627, -13.196, 22.152], [-5.572, -14.339, 22.152], [-11.737, -13.196, 22.152], [-9.682, -14.339, 22.152], [-7.627, -15.483, 22.152], [-5.572, -16.626, 22.152], [-11.737, -15.483, 22.152], [-9.682, -16.626, 22.152], [-7.627, -17.77, 22.152], [-11.737, -17.77, 22.152], [-12.422, -9.765, 24.153], [-8.312, -9.765, 24.153], [-6.257, -10.908, 24.153], [-12.422, -12.052, 24.153], [-10.367, -10.908, 24.153], [-8.312, -12.052, 24.153], [-6.257, -13.196, 24.153], [-12.422, -14.339, 24.153], [-10.367, -13.196, 24.153], [-8.312, -14.339, 24.153], [-6.257, -15.483, 24.153], [-12.422, -16.626, 24.153], [-10.367, -15.483, 24.153], [-8.312, -16.626, 24.153], [-6.257, -17.77, 24.153], [-12.422, -7.478, 24.153], [-10.367, -17.77, 24.153], [-8.312, -7.478, 24.153], [-6.257, -8.622, 24.153], [-10.367, -8.622, 24.153]]}, "run_times": ["search of a film's placings with PET-MAD (160 atoms): 143 s on 16 vCPUs (AMD EPYC).", "r²SCAN+rVV10 relaxation of a slab (160 atoms): 536 s on 60 vCPUs (AMD EPYC).", "r²SCAN+rVV10 relaxation of a slab, 4 runs (80 atoms): 43 to 1,620 s each on 16 vCPUs (AMD EPYC, Intel Xeon).", "r²SCAN+rVV10 levels of a slab (160 atoms): 151 s on 60 vCPUs (AMD EPYC)."]}